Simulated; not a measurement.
{"material": "amorphous Sc₀.₆Al₀.₄O₁.₅ on 4H-SiC", "family": "amorphous insulators on GaN and silicon carbide", "design": {"channel": "4H-SiC", "host": "Sc", "guest": "Al", "share": 0.4, "nitrogen": 0}, "what": "one cell of amorphous Sc₀.₆Al₀.₄O₁.₅", "formula": "Al18Sc28O69", "method": "Quenched from the melt with the learned potential PET-MAD, which also gave the vibrations, and relaxed with its cell in r²SCAN (our DFT code). The gap with vibrations is from one snapshot, so its difference from the gap at rest is noisy. A gap is at Γ. It passes over one filled level for every 20 anions, and up to as many empty ones that are spread over fewer than ten atoms. Our DFT code is version 0.2.0, and VASP is version 6.6.1, in our patched build r10. PET-MAD gives forces in two ways, as the gradient of its energy and by a quicker direct prediction, which needn't agree with it. This cell was quenched with the gradient, and the glasses in the method's own check against measurements with the direct forces. The optical permittivity is from r²SCAN in VASP.", "check_against_measurements": {"summary": "Barriers for holes were compared with 18 photoemission values from three groups, mostly of simple oxides on GaN. A change of insulator within one group's values was 0.63 eV off, against 1.03 eV for predicting no change, but among the metal oxides alone it was hardly better than predicting no change. Barriers for electrons failed the same check (1.6 eV off, no better than no change), and oxynitrides, the interface's own dipole and the other properties are unchecked.", "properties": {"barrier for holes": {"bar": "missed, with an error in a change of 0.63 eV, where 0.5 was allowed and predicting no change gives 1.03", "least_change_taken_as_resolved": "0.65 eV"}}, "failed": {"barrier for electrons": "an error in a change of 1.63 eV, against a bar of 0.50 and 1.60 for predicting no change"}}, "known_limit": "Against 12 measured cases on GaN and SiC, ten of this method's conduction edges were within about 0.8 eV, as often high as low. MgO's was about 3 eV too low, and that of an oxide of Al and Ti 1.5 eV too high. So a change in the barrier for electrons between insulators was no better than predicting none.", "caveats": ["By our own rule, a cell is partly crystallised if its cations' strongest Bragg peak is over half a perfect crystal's. Glassy ones have 0.15 to 0.4 of it, and some lie between.", "The hybrid's gaps of these glasses can miss those of real films by about 2 eV either way. Silica's is 9.9 eV against a measured 8.9 (Afanas'ev and Stesmans, 2000), and MgO's barriers on GaN are 2.3 eV for holes and 0.1 for electrons, against a measured 1.2 and 2.8 (Supardan and colleagues, 2019)."], "quench_ps": 14.4, "partly_crystallised": false, "density_g_cm3": 3.434, "optical_permittivity_zz": 3.687, "gap_ev": {"r2scan": 4.514, "hse06": 5.679, "dielectric_dependent_pbe0": 6.639, "dielectric_dependent_pbe0_with_vibrations": 6.342}, "cations": {"Al": {"anions_around": 4.444, "median_bond_angstrom": 1.796}, "Sc": {"anions_around": 5.75, "median_bond_angstrom": 2.105}}, "largest_force_left_ev_angstrom": 0.021, "structure_from_learned_potential": {"lattice_angstrom": [[11.134, 0.0, 0.0], [0.0, 11.134, 0.0], [0.0, 0.0, 11.134]], "sites_fractional": [["O", 0.003, 0.0478, 0.6653], ["Al", 0.3859, 0.0972, 0.7212], ["O", 0.2784, 0.3832, 0.0687], ["O", 0.8268, 0.604, 0.7265], ["Sc", 0.7913, 0.6613, 0.5626], ["O", 0.9517, 0.997, 0.4243], ["Sc", 0.7803, 0.0927, 0.3743], ["Sc", 0.5418, 0.2763, 0.8869], ["Sc", 0.2419, 0.8391, 0.6818], ["O", 0.0569, 0.48, 0.6629], ["O", 0.5451, 0.8508, 0.1799], ["Al", 0.6147, 0.5548, 0.9338], ["O", 0.2576, 0.1941, 0.1942], ["Sc", 0.9898, 0.7218, 0.1328], ["O", 0.9065, 0.1193, 0.2322], ["Sc", 0.245, 0.3668, 0.2558], ["Al", 0.4118, 0.8896, 0.2752], ["Sc", 0.3017, 0.1905, 0.0172], ["O", 0.2499, 0.0171, 0.7327], ["Sc", 0.5753, 0.9197, 0.5732], ["O", 0.3473, 0.5262, 0.2508], ["O", 0.0748, 0.3726, 0.1841], ["O", 0.5248, 0.8467, 0.4053], ["O", 0.8834, 0.5573, 0.1837], ["O", 0.7423, 0.4601, 0.8942], ["Sc", 0.9558, 0.3347, 0.6011], ["O", 0.5822, 0.3291, 0.4773], ["O", 0.8843, 0.3649, 0.3471], ["Sc", 0.3824, 0.7083, 0.4776], ["O", 0.7469, 0.0016, 0.6765], ["O", 0.4757, 0.5585, 0.494], ["Sc", 0.8347, 0.2668, 0.9113], ["O", 0.9102, 0.8035, 0.6041], ["O", 0.22, 0.6703, 0.5535], ["O", 0.1644, 0.1428, 0.4396], ["O", 0.1144, 0.2541, 0.6663], ["O", 0.6543, 0.7675, 0.6253], ["Al", 0.74, 0.4603, 0.7276], ["Sc", 0.025, 0.7973, 0.4548], ["O", 0.5227, 0.0179, 0.7212], ["O", 0.9476, 0.1227, 0.912], ["Sc", 0.4941, 0.427, 0.6207], ["Sc", 0.1108, 0.1161, 0.8169], ["O", 0.5207, 0.1878, 0.053], ["Al", 0.2364, 0.0878, 0.3063], ["Al", 0.0736, 0.0393, 0.5214], ["Sc", 0.6593, 0.99, 0.8502], ["O", 0.108, 0.6176, 0.2246], ["O", 0.3593, 0.766, 0.8376], ["O", 0.6751, 0.4571, 0.3166], ["O", 0.1445, 0.428, 0.4334], ["Al", 0.4061, 0.4793, 0.0828], ["O", 0.1179, 0.75, 0.7835], ["O", 0.7726, 0.47, 0.5594], ["Sc", 0.9435, 0.7114, 0.8058], ["Al", 0.7409, 0.3713, 0.4369], ["O", 0.3871, 0.2022, 0.843], ["O", 0.1526, 0.2729, 0.9124], ["O", 0.5839, 0.5449, 0.7343], ["O", 0.6884, 0.5714, 0.0795], ["Al", 0.646, 0.8256, 0.3043], ["Al", 0.8417, 0.5201, 0.019], ["O", 0.3283, 0.8822, 0.1284], ["Al", 0.114, 0.3941, 0.0196], ["Sc", 0.4924, 0.1715, 0.4178], ["O", 0.3169, 0.4086, 0.6571], ["O", 0.3858, 0.0371, 0.3314], ["O", 0.7532, 0.9936, 0.014], ["O", 0.9181, 0.6532, 0.9723], ["Sc", 0.618, 0.0206, 0.1202], ["O", 0.1505, 0.9014, 0.5299], ["Sc", 0.0061, 0.501, 0.3149], ["O", 0.7199, 0.6935, 0.3338], ["Sc", 0.5202, 0.7107, 0.7396], ["Al", 0.9024, 0.9824, 0.9706], ["O", 0.1391, 0.9839, 0.2401], ["Sc", 0.6938, 0.1786, 0.6456], ["O", 0.6895, 0.1665, 0.8499], ["O", 0.3923, 0.1734, 0.5804], ["O", 0.9654, 0.8135, 0.2864], ["Sc", 0.2214, 0.6764, 0.9126], ["O", 0.9462, 0.3912, 0.0027], ["Al", 0.1734, 0.9302, 0.0873], ["Al", 0.8894, 0.9405, 0.6852], ["O", 0.8098, 0.2322, 0.5125], ["Al", 0.1197, 0.5521, 0.5378], ["O", 0.7518, 0.292, 0.0851], ["Al", 0.9764, 0.9727, 0.2527], ["O", 0.9894, 0.9231, 0.0861], ["O", 0.6104, 0.3276, 0.7178], ["O", 0.8489, 0.3239, 0.737], ["O", 0.5279, 0.9624, 0.9669], ["Sc", 0.2663, 0.6848, 0.1907], ["O", 0.3649, 0.3124, 0.3868], ["O", 0.6275, 0.0773, 0.4931], ["Sc", 0.9082, 0.2876, 0.1849], ["O", 0.8897, 0.8885, 0.8384], ["O", 0.4971, 0.4478, 0.9495], ["O", 0.5867, 0.7111, 0.9072], ["O", 0.4163, 0.8158, 0.6164], ["Sc", 0.2521, 0.282, 0.5323], ["O", 0.1519, 0.7688, 0.0517], ["O", 0.1529, 0.5113, 0.9129], ["Al", 0.6083, 0.2786, 0.1526], ["O", 0.5066, 0.3937, 0.1757], ["O", 0.3139, 0.7778, 0.3318], ["Al", 0.732, 0.575, 0.2321], ["O", 0.1962, 0.0453, 0.9791], ["O", 0.3678, 0.6339, 0.0442], ["O", 0.7322, 0.9522, 0.2773], ["Sc", 0.4921, 0.4489, 0.3493], ["O", 0.6292, 0.175, 0.2721], ["Sc", 0.4566, 0.8065, 0.002], ["Sc", 0.179, 0.3976, 0.7705], ["O", 0.9862, 0.6144, 0.4646]]}, "structure_after_r2scan": {"lattice_angstrom": [[11.057, 0.168, 0.025], [0.168, 11.266, -0.199], [0.025, -0.199, 11.064]], "sites_fractional": [["O", 0.0003, 0.0505, 0.6685], ["Al", 0.3822, 0.1, 0.7182], ["O", 0.2803, 0.3823, 0.07], ["O", 0.8328, 0.6183, 0.7238], ["Sc", 0.8028, 0.6668, 0.5529], ["O", 0.9511, 0.0044, 0.4251], ["Sc", 0.7811, 0.0925, 0.3738], ["Sc", 0.5319, 0.2699, 0.8835], ["Sc", 0.2446, 0.8443, 0.6921], ["O", 0.0522, 0.4792, 0.6611], ["O", 0.5473, 0.8423, 0.1805], ["Al", 0.614, 0.5507, 0.9418], ["O", 0.258, 0.1971, 0.1985], ["Sc", 0.9926, 0.7224, 0.1352], ["O", 0.9056, 0.1162, 0.231], ["Sc", 0.2475, 0.3696, 0.2581], ["Al", 0.4109, 0.8881, 0.2733], ["Sc", 0.2977, 0.1875, 0.0189], ["O", 0.2492, 0.0192, 0.7354], ["Sc", 0.5755, 0.9208, 0.5763], ["O", 0.3506, 0.5281, 0.2529], ["O", 0.0751, 0.3685, 0.1829], ["O", 0.5218, 0.8496, 0.4066], ["O", 0.8832, 0.5657, 0.1851], ["O", 0.7497, 0.4718, 0.8927], ["Sc", 0.9501, 0.3349, 0.5961], ["O", 0.5861, 0.3331, 0.4723], ["O", 0.8821, 0.3652, 0.339], ["Sc", 0.3756, 0.7104, 0.475], ["O", 0.7449, 0.9985, 0.6753], ["O", 0.4661, 0.5609, 0.5018], ["Sc", 0.8319, 0.2746, 0.9108], ["O", 0.9184, 0.8062, 0.6012], ["O", 0.2041, 0.6727, 0.5372], ["O", 0.1615, 0.1415, 0.4408], ["O", 0.1087, 0.254, 0.6664], ["O", 0.6561, 0.7664, 0.623], ["Al", 0.7569, 0.481, 0.7262], ["Sc", 0.0461, 0.7876, 0.4584], ["O", 0.5189, 0.0177, 0.7253], ["O", 0.9464, 0.1296, 0.9224], ["Sc", 0.4891, 0.4201, 0.6191], ["Sc", 0.1077, 0.1188, 0.8203], ["O", 0.5173, 0.1794, 0.0489], ["Al", 0.2374, 0.0906, 0.3053], ["Al", 0.0737, 0.0401, 0.5232], ["Sc", 0.6622, 0.9964, 0.8511], ["O", 0.1105, 0.6086, 0.2189], ["O", 0.3611, 0.7599, 0.8367], ["O", 0.6745, 0.4716, 0.326], ["O", 0.1415, 0.4248, 0.4296], ["Al", 0.4085, 0.475, 0.0856], ["O", 0.1211, 0.7495, 0.7863], ["O", 0.7884, 0.4716, 0.5585], ["Sc", 0.9454, 0.7207, 0.8112], ["Al", 0.7433, 0.3755, 0.435], ["O", 0.3734, 0.2016, 0.8446], ["O", 0.1475, 0.2734, 0.9158], ["O", 0.5948, 0.5292, 0.7229], ["O", 0.6848, 0.5742, 0.0868], ["Al", 0.6471, 0.8272, 0.3075], ["Al", 0.8438, 0.5288, 0.0211], ["O", 0.3311, 0.8818, 0.1241], ["Al", 0.1135, 0.3974, 0.0224], ["Sc", 0.4936, 0.1713, 0.4165], ["O", 0.309, 0.4092, 0.6576], ["O", 0.3892, 0.0387, 0.3255], ["O", 0.7526, 0.0044, 0.0165], ["O", 0.9153, 0.6595, 0.9745], ["Sc", 0.6147, 0.0132, 0.1246], ["O", 0.1557, 0.9045, 0.535], ["Sc", 0.0035, 0.4988, 0.3098], ["O", 0.7275, 0.7003, 0.3446], ["Sc", 0.5267, 0.6997, 0.7297], ["Al", 0.9038, 0.991, 0.9771], ["O", 0.1427, 0.9874, 0.2389], ["Sc", 0.6978, 0.1801, 0.6482], ["O", 0.6927, 0.1719, 0.8483], ["O", 0.3841, 0.1662, 0.5744], ["O", 0.9821, 0.8158, 0.2915], ["Sc", 0.2259, 0.671, 0.9117], ["O", 0.9451, 0.3973, 0.0034], ["Al", 0.1743, 0.9287, 0.0859], ["Al", 0.8916, 0.942, 0.6843], ["O", 0.8106, 0.2352, 0.507], ["Al", 0.1141, 0.5477, 0.5369], ["O", 0.7506, 0.2911, 0.0833], ["Al", 0.9816, 0.9727, 0.2573], ["O", 0.9901, 0.9222, 0.0878], ["O", 0.5676, 0.2916, 0.7085], ["O", 0.8365, 0.3282, 0.7323], ["O", 0.5353, 0.9497, 0.9662], ["Sc", 0.2664, 0.6817, 0.1898], ["O", 0.3666, 0.3159, 0.3915], ["O", 0.6283, 0.0785, 0.4952], ["Sc", 0.911, 0.2797, 0.1795], ["O", 0.8922, 0.8981, 0.8398], ["O", 0.5018, 0.4425, 0.95], ["O", 0.5869, 0.6982, 0.9005], ["O", 0.4148, 0.8114, 0.6184], ["Sc", 0.2481, 0.2803, 0.5312], ["O", 0.1547, 0.7662, 0.0537], ["O", 0.1517, 0.5109, 0.9167], ["Al", 0.607, 0.2683, 0.1475], ["O", 0.5085, 0.3875, 0.1775], ["O", 0.3106, 0.783, 0.3289], ["Al", 0.7319, 0.5806, 0.2389], ["O", 0.1925, 0.0437, 0.9811], ["O", 0.3717, 0.6278, 0.0437], ["O", 0.7314, 0.9492, 0.2764], ["Sc", 0.4938, 0.4509, 0.3521], ["O", 0.629, 0.1707, 0.2679], ["Sc", 0.4598, 0.8013, 0.9995], ["Sc", 0.1722, 0.3946, 0.7716], ["O", 0.9813, 0.6122, 0.4623]]}, "run_times": ["r²SCAN and HSE06 on the channel's crystal in our DFT code (8 atoms): 8 s on 16 vCPUs (Intel Xeon).", "melt and quench of the insulator on the channel with PET-MAD, 10 runs (285 atoms): 1,227 to 1,672 s each on 16 vCPUs (AMD EPYC).", "r²SCAN relaxation of the stack in our DFT code, 10 runs (381 atoms): 193 to 464 s each on 16 vCPUs (AMD EPYC, Intel Xeon).", "melt, quench and vibrations of the glass with PET-MAD, on its energy's gradient, 6 runs (115 atoms): 2,485 to 3,586 s each on 4 vCPUs (AMD EPYC, Intel Xeon).", "r²SCAN relaxation of the glass in our DFT code, 6 runs (115 atoms): 96 to 172 s each on 16 vCPUs (AMD EPYC, Intel Xeon).", "levels of the glass in our DFT code, once with HSE06 and twice with dielectric-dependent PBE0, 6 runs (115 atoms): 283 to 730 s each on 16 vCPUs (AMD EPYC, Intel Xeon)."]}